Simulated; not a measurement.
{"formula": "Na3Tm2InSe6", "space_group": "C2/m", "property": "point defect", "of": {"defect": "Mn on In's site"}, "method": {"name": "r²SCAN+rVV10 supercell at one k-point, searched from several starting structures in PBEsol, corrected for its size, and set against HSE06's band edges", "program": "VASP 6.6.1, with our DFT code for the band edges and the permittivity, and pydefect 0.10.1 for the correction", "known_error": "Twenty-nine levels of Ti to Cu, nearly all in tetrahedral semiconductors, were 0.2 eV from measured ones on average, but both in gaps of over 3.5 eV were 0.8 too high; formation energies were 0.5 eV off for Schottky and Frenkel pairs, nearly all in halides, and a like calculation of neutral oxygen vacancies was 0.8 eV off."}, "notes": ["Charges from +4 to −2 were calculated, in a supercell of 48 atoms whose images lie 10.8 Å apart. There, at one mean-value k-point, away from Γ, VASP relaxed 41 defect structures with PBEsol, and then, with r²SCAN+rVV10, the best at each charge that the defect held. A relaxation stops, often at its first step in the second functional, once it is predicted to gain under 4 meV more in the first or 8 meV in the second, and that gain is counted. One that runs out of steps may have up to 50 meV left. The size correction (after Kumagai and Oba) uses a static permittivity of 9.2 to 16.6 by axis.", "Where Mn has a partly filled d or f shell, its levels are less sure, since r²SCAN misplaces such a shell.", "Only the nearest neighbours are listed, so longer bonds may be left out.", "The remaining notes are on the crystal's structure and ground state.", "Tm is calculated as trivalent, with its 4f electrons held in the core, so their moment and levels are left out. Its PAW file is pslibrary's, regenerated with an added f projector that was set by agreement with VASP.", "Tm's empty 4f level may really lie below the conduction band, and narrow the gap.", "The gap in r²SCAN+rVV10 is typically 20 to 30% too narrow, by our tests."], "caution": "Some of these results are doubtful; see the notes after them.", "structure": {"cell": {"a": 6.973, "b": 12.076, "c": 7.272, "beta": 108.61}, "sites": [["Na", "2a", 0, 0, 0], ["Na", "4g", 0, 0.3342, 0], ["Tm", "4h", 0, 0.1667, 0.5], ["In", "2d", 0, 0.5, 0.5], ["Se", "4i", 0.247, 0, 0.7281], ["Se", "8j", 0.2409, 0.3353, 0.7289]], "relaxed_in": "r²SCAN+rVV10", "starting_structure": "a calculated one from the Alexandria database"}, "values": {"host_band_gap_eV": 2.21, "stable_charges": [1, 0, -1], "transition_levels": [{"charges": "+1/0", "above_valence_band_eV": 0.56, "below_conduction_band_eV": 1.64}, {"charges": "0/-1", "above_valence_band_eV": 0.89, "below_conduction_band_eV": 1.31}], "formation_energy_with_fermi_level_at_valence_band_top_eV": {"+1": -0.35, "0": 0.21, "-1": 1.1}, "formation_energy_with_fermi_level_in_mid_gap_eV": 0.0, "growth_for_these_energies": {"favours_the_defect": "most", "chemical_potentials_from_elements_at_0_K_eV": {"Mn": -1.99, "In": -2.01}, "in_equilibrium_with": ["the phases into which the crystal would decompose, in its place", "solid NaInSe₂ from the Materials Project", "solid NaMnSe₂ (structure by analogy)"]}, "unpaired_electrons": {"+1": 3, "0": 4, "-1": 5}, "capture_of_a_carrier": {"charge_before": 0, "captures": "electron", "zero_phonon_line_eV": 1.31, "relaxation_energy_eV": 0.53, "mean_phonon_energy_meV": 19, "huang_rhys_factor": 28.2, "classical_barrier_to_nonradiative_capture_eV": 0.29, "emission_peak_if_radiative_eV": 0.79, "emission_width_at_300_K_eV": 0.4}}, "ground_state": {"method": "r²SCAN+rVV10", "program": "our DFT code", "energy_above_hull_meV_per_atom": 19, "magnetic_order_without_4f_moments": "none"}, "notes_on_the_results": {"notes": ["Aligned by the mean electrostatic potential, HSE06's valence-band top lies 0.27 eV below r²SCAN+rVV10's, and its conduction-band bottom 0.18 eV above r²SCAN+rVV10's, whose gap is 1.76 eV with the supercell's settings. The 4f electrons of Tm are held in the core, so any band edge, level or trapping that they would bring is left out. Unless it is said below, a deep level stays put while those edges move, so its depth changes by that edge's shift.", "At a charge of +1, with three unpaired electrons and 87% of the atoms' spin on one Mn, it has 6 Se at 2.58 Å, where In had 6 Se at 2.78 Å. At a charge of 0, with four unpaired electrons and 91% of the atoms' spin on one Mn, it has 6 Se at 2.62 to 2.83 Å, where In had 6 Se at 2.78 Å. At a charge of −1, with five unpaired electrons and 96% of the atoms' spin on one Mn, it has 6 Se at 2.79 Å, where In had 6 Se at 2.78 Å.", "The competing phases have Tm only as trivalent, so a real phase with another valence could raise the defect's least cost. These energies put the crystal 19 meV per atom above its competing phases of other formulas, which is within the functional's error, so it is taken as level with them, which narrows the chemical potentials' range or fixes them.", "At a charge of 0 the defect can capture an electron from the conduction-band bottom, which frees 1.31 eV. The atoms then move, by 3.8 amu^½ Å in mass-weighted distance, and give 0.53 eV to phonons, so the emission peaks at 0.79 eV. Of that relaxation, 0.18 eV is the correction for the cell's size, mostly for the ions' polarisation beyond it. The motion and its forces are only those within the cell. By the forces that set off that motion, the phonons' mean energy is 19 meV, and so the Huang–Rhys factor is 28. That makes the band 0.23 eV wide at half its height in the cold, and 0.40 eV at 300 K. The two states' parabolas cross 0.29 eV up, which is the classical barrier to capture without light. Any error in HSE06's gap passes into these energies. Stiff modes rule the phonons' mean energy, so the Huang–Rhys factor is a lower bound. This isn't the light of a transition within Mn's own d or f shells, which wasn't calculated. In our tests in GaN, this method's emission peaks were 0.15 to 0.9 eV too low.", "With the Fermi level at the valence-band top, the formation energy is 3.29 eV at a charge of +4, 2.44 eV at +2 and 6.65 eV at −2. By these runs those charges are never stable, and in a larger cell the defect may not keep them.", "Elemental Mn is taken as antiferromagnetic, body-centred cubic δ-Mn. That came out below α-Mn, the real form at room temperature, in the collinear magnetic orders that we calculated. With the Fermi level less than 0.35 eV above the valence-band top, or less than 1.10 eV below the conduction-band bottom, its energy is below zero, so it would form until it had pushed the Fermi level back."]}, "run_times": {"this_property": ["Our DFT code, r²SCAN single point, 2 runs (12 atoms): 21 s (32 k-points) and 47 s (135 k-points) on 4 vCPUs (Intel Xeon).", "Our DFT code, r²SCAN single point with band energies (12 atoms, 32 k-points, bands at 84 k-points): 12 s on 16 vCPUs (AMD EPYC).", "Our DFT code, r²SCAN single point with band energies, 3 runs (12 atoms): from 13 s (32 k-points, bands at 11 k-points) to 25 s (84 k-points, bands at 4 k-points) on 4 vCPUs (Intel Xeon), summing to 57 s.", "Our DFT code, HSE06 single point with band energies (12 atoms, 36 k-points, bands at 2 k-points): 97 s on 16 vCPUs (AMD EPYC).", "Our DFT code, r²SCAN DFPT Γ-point phonons, permittivity and Born charges with their ground state (12 atoms, 60 k-points, 320-point k-mesh for the field's response in a reduced basis): 15 min on 16 vCPUs (Intel Xeon).", "pydefect, finite-size charge corrections, 44 runs: 1 to 3 s each on 4 vCPUs (AMD EPYC), summing to 81 s.", "Its runs, timed or not, include those on the perfect crystal, and any on an element, but not those behind its hull of competing phases."]}}